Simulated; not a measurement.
{"formula": "CdBr2", "space_group": "P6_3mc", "property": "electronic permittivity and Born charges", "method": {"name": "HSE06 perturbation theory, with the ions held, on the structure from r²SCAN+rVV10", "program": "dft", "known_error": "In our tests of HSE06 on 19 crystals without moments, the electronic permittivity was typically 2% from the measured one, and at worst 35% too low."}, "notes": ["The indices and the reflectance, at normal incidence, hold well below the gap and above the vibrations, and the polarisability is by Clausius and Mossotti's relation. A single permittivity is a mean over directions, and the single index and the reflectance follow from the mean electronic permittivity. The principal indices are listed lowest first, and the birefringence is their spread.", "Tensors have x along a and y in the plane of a and b, and a Born tensor is that of the atom at its site's listed position, with a row for each direction of the field. An element's sites are numbered in the structure's order.", "The structure's stability wasn't tested in HSE06.", "The remaining notes are on the crystal's structure and ground state.", "The gap of a halide in r²SCAN+rVV10 is typically 25 to 35% too narrow, by our tests."], "values": {"electronic_permittivity": 3.78, "refractive_index": 1.94, "principal_refractive_indices": [1.843, 1.994, 1.994], "birefringence": 0.151, "reflectance_below_the_gap": 0.103, "electronic_polarisability_Å3_per_formula_unit": 9.9, "electronic_permittivity_tensor": [[3.98, 0, 0], [0, 3.98, 0], [0, 0, 3.4]], "born_charges_e": [{"site": "Cd", "mean": 2.4, "tensor": [[2.76, 0, 0], [0, 2.76, 0], [0, 0, 1.67]]}, {"site": "Br1", "mean": -1.2, "tensor": [[-1.38, 0, 0], [0, -1.38, 0], [0, 0, -0.84]]}, {"site": "Br2", "mean": -1.2, "tensor": [[-1.39, 0, 0], [0, -1.39, 0], [0, 0, -0.83]]}]}, "measured": ["Measured on CdBr2 (R-3m): refractive index 1.866 (at 589 nm, least principal value).", "Measured on CdBr2 (R-3m): refractive index 2.027 (at 589 nm, middle principal value)."], "structure": {"cell": {"a": 3.98, "c": 12.567}, "sites": [["Cd", "2b", "1/3", "2/3", 0], ["Br", "2a", 0, 0, 0.1246], ["Br", "2b", "1/3", "2/3", 0.3753]], "relaxed_in": "r²SCAN+rVV10", "starting_structure": "a calculated one from the Materials Project"}, "ground_state": {"method": "r²SCAN+rVV10", "program": "dft", "energy_above_hull_meV_per_atom": 0, "magnetic_order": "none"}, "run_times": {"this_property": ["HSE06 single point (6 atoms, 32 k-points): 7 s on 16 vCPUs (AMD EPYC).", "HSE06 DFPT permittivity and Born charges with their ground state (6 atoms, 32 k-points, further k-points of its own for the field's response): 78 s on 16 vCPUs (Intel Xeon).", "Together these used 23 vCPU-minutes."]}}